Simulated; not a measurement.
{"formula": "Cr2RhC", "space_group": "R3m", "property": "plasma frequency and Fermi velocity", "method": {"name": "r²SCAN", "program": "The DFT code and BoltzTraP2 26.3.1", "known_error": "In our tests on 28 metals, its plasma frequencies missed the measured ones by 13% in the median and were mostly too high, most of all in the magnets Fe and FeSn, at 1.7 and 2.6 times the measured."}, "notes": ["BoltzTraP2 interpolated the bands from 1608 irreducible k-points. The sums over the Fermi surface are at 300 K, without spin–orbit coupling, averaged over magnetic domains. The plasma frequency is Drude's, unscreened. All electrons are taken to have one mean free path λ, which isn't calculated. Correlations that make electrons heavier are left out.", "These are the figures of the magnetic order that is given, and can change much with that order.", "The remaining notes are on the crystal's structure and ground state.", "r²SCAN puts the magnetic metals Cr, Fe and Co too low in energy beside many of their compounds, so one that has been made can seem unstable, most of all where that element is among its competing phases.", "r²SCAN can give a metal moments that are too large, or that the real one lacks, and can choose the wrong order."], "caution": "The crystal's structure or ground state is in some doubt; see the notes after the results.", "structure": {"cell": {"a": 2.795, "c": 19.411}, "sites": [["Cr", "3a", 0, 0, 0], ["Cr", "3a", 0, 0, 0.2155], ["Rh", "3a", 0, 0, 0.442], ["C", "3a", 0, 0, 0.6059]], "relaxed_in": "r²SCAN", "starting_structure": "a calculated one from the Alexandria database"}, "values": {"plasma_frequency_eV": 3.47, "rms_fermi_velocity_1e5_m_per_s": 2.46, "resistivity_times_mean_free_path_1e-16_ohm_m2": 10.9, "lowest_plasma_frequency_eV": 2.38, "highest_plasma_frequency_eV": 3.91, "resistivity_times_mean_free_path_along_best_axis_1e-16_ohm_m2": 9.02, "resistivity_times_mean_free_path_along_worst_axis_1e-16_ohm_m2": 18.8}, "ground_state": {"method": "r²SCAN", "program": "dft", "energy_above_hull_meV_per_atom": 71, "magnetic_order": "antiferromagnetic"}, "notes_on_the_results": {"notes": ["The plasma frequency is 3.91 eV in the ab plane and 2.38 along c, with a root mean square of 3.47. On their own k-mesh, these sums have 0.83 states per eV and atom at the Fermi level.", "The resistivity times λ is 9.02 × 10⁻¹⁶ Ω m² in the ab plane and 18.8 along c, with a harmonic mean of 10.9.", "The remaining notes are on the crystal's structure and ground state.", "In its magnetic order, a distortion shifts atoms by up to 0.04 Å, which is averaged out in the structure that is given."]}, "run_times": {"this_property": ["r²SCAN single point with band energies, 7 runs (8 atoms, 3,136 k-points, spin-polarised): from 49 s (bands at 234 k-points) to 76 s (bands at 320 k-points) on 16 vCPUs (AMD EPYC), summing to 7.2 min.", "BoltzTraP2, band interpolation and Boltzmann transport, 3 runs (8 atoms, 18 bands): from 7 s (623 irreducible k-points) to 15 s (1,608 irreducible k-points) on 4 vCPUs (AMD EPYC), summing to 31 s.", "Together these used 1.9 vCPU-hours."]}}